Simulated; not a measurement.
{"formula": "TiFeCo2", "space_group": "P4/mmm", "property": "electric field gradients and quadrupole couplings", "method": {"name": "r²SCAN", "program": "dft", "known_error": "In our tests on 74 crystals, none a known magnet or with a U, 83 quadrupole couplings lay typically 10% from the measured ones, but small ones can be far off, and in four salts with nearly degenerate d orbitals Fe's Mössbauer splittings were mostly 1.6 to 3 times too large."}, "notes": ["The gradients are for atoms at rest. Vzz is the tensor's principal value of largest size. A coupling is the size of eQVzz/h, for the isotope's tabulated quadrupole moment Q (Stone, IAEA, INDC(NDS)-0833, 2021).", "The gradients are those of the magnetic state, whose order, uneven filling of the orbitals or slight distortion can give a site a gradient or an asymmetry that the structure's symmetry forbids. Where it makes a site's atoms differ, the largest is given. An NQR line leaves out the hyperfine field of that order, which would split it.", "The remaining notes are on the crystal's structure and ground state.", "r²SCAN puts the magnetic metals Cr, Fe and Co too low in energy beside many of their compounds, so one that has been made can seem unstable, most of all where that element is among its competing phases.", "r²SCAN can give a metal moments that are too large, or that the real one lacks, and can choose the wrong order."], "caution": "Some of these results are doubtful; see the notes after them.", "structure": {"cell": {"a": 4.11, "c": 2.914}, "sites": [["Ti", "1a", 0, 0, 0], ["Fe", "1c", 0.5, 0.5, 0], ["Co", "2e", 0, 0.5, 0.5]], "relaxed_in": "r²SCAN", "starting_structure": "a calculated one from the Alexandria database"}, "values": {"sites": {"Ti": {"Vzz_1e21_V_per_m2": -0.08, "asymmetry": 0.0, "isotope": "49Ti", "quadrupole_coupling_size_MHz": 0.493, "highest_NQR_line_MHz": 0.106}, "Fe": {"Vzz_1e21_V_per_m2": 1.4, "asymmetry": 0.0}, "Co": {"Vzz_1e21_V_per_m2": -1.89, "asymmetry": 0.06, "Vzz_axis": "at right angles to c", "isotope": "59Co", "quadrupole_coupling_size_MHz": 19.2, "highest_NQR_line_MHz": 4.11}}}, "ground_state": {"method": "r²SCAN", "program": "dft", "energy_above_hull_meV_per_atom": 57, "magnetic_order": "ferromagnetic"}, "notes_on_the_results": {"notes": ["Among the atoms of Co, Vzz lies along 2 different directions.", "By Löwdin's projections, Co's d orbitals hold 7.79 electrons, and dxy + dx²−y² − (dxz + dyz)/2 − dz² is +0.02, with z along the axis of Vzz. These counts move charge from anions to cations, so they compare only between sites with like neighbours, and to about 0.03 electron. A positive imbalance makes Vzz more positive, but uneven p orbitals, which aren't counted, often outweigh it.", "At Ti and Fe, a coarser mesh of k-points may change the gradient by up to a quarter, or by 0.04 × 10²¹ V/m² where it is small.", "The remaining notes are on the crystal's structure and ground state.", "The crystal's relaxation moved far from the starting structure.", "Another structure of this formula, one built by analogy with a form of TiMnCo₂, in space group Fm-3m, lies 51 meV per atom below the crystal."]}, "run_times": {"this_property": ["r²SCAN single point with electric field gradients, 2 runs (4 atoms, spin-polarised): 33 s (7,600 k-points) and 83 s (19,494 k-points) on 16 vCPUs (Intel Xeon).", "r²SCAN single point (4 atoms, 4,096 k-points, spin-polarised): 56 s on 4 vCPUs (Intel Xeon).", "Together these used 35 vCPU-minutes."]}}